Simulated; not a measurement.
{"molecule": "BOI", "what": "The cross section and rate for the ionisation of iodooxoboron by electrons, with its polarisability, in the gas", "formula": "BIO", "about": "Each species is calculated as one molecule in vacuum, in its lowest form found. Molecules are chosen to fill series, and some have never been made.", "series": ["The ions of MOI, in the gas", "The ions of B(O)X, in the gas"], "method": {"structure": "The lowest form found of the neutral, a singlet, from starts that the learned potential OrbMol-v2 proposed. It was relaxed in ωB97X-D3(BJ), in PySCF.", "cross_section": "The binary-encounter-Bethe (BEB) model of Kim and Rudd (Phys. Rev. A 50, 3954), a formula with no fitted constant, on the binding and kinetic energies of Hartree–Fock orbitals from PySCF 2.15.1. Those are in def2-TZVP. The level with the largest share (92%) of the orbital that ωB97X-D3(BJ)'s ion lacks is moved to ωB97M-V's vertical ionisation energy, as is any that lies above that, and the others keep Hartree–Fock's energies, which are often too deep. The rates depend strongly on those levels, so they're rougher than the peak. It's the total over all the ions that a collision gives, but leaves out excitation followed by autoionisation. Orbitals of like energies are listed together. Atoms beyond Ne have that basis uncontracted, and SBKJC core potentials, after Huo and Kim (Chem. Phys. Lett. 319, 576). Ionisation from those cores is left out.", "on_G₀W₀'s_levels": "The same sum, on ωB97X-D3(BJ)'s orbitals in that basis, with their binding energies from PySCF's G₀W₀ (density-fitted, by analytic continuation), and with no level moved. Each estimates a band of the photoelectron spectrum, without spin–orbit coupling, though beyond about 20 eV a real band often breaks up into satellites. Levels that DFT puts deeper than 40 eV only keep DFT's energies, and are marked so. A level's make-up is Löwdin's, in the free atoms' orbitals.", "dipole_and_polarisability": "ωB97M-V without its VV10 term, in PySCF, with all electrons in x2c-TZVPPall and diffuse functions. The polarisability is the electronic part alone, from the dipole in small static fields."}, "checks_against_measurements": ["On 13 measured peak cross sections of main-group molecules (etchants, CO2 and halides of Si, Ga, Ge and Sn), BEB on Hartree–Fock's levels is off by a mean of 1.54 Å² (20.6%), and it misses the limits that were set beforehand (20% in values, 50% in their differences, and 85% of those with the right sign). Its mean signed error is -9.8%, and its largest is 3.71 Å². Its differences between related molecules are 38% off, and 10 of the 11 that are clearly not zero have the right sign. On those 13, BEB on G₀W₀'s levels is off by 22.7%, and misses the limits too. On 7 more (alcohols, oxides of nitrogen and C2H2), which are too few to judge, the two are off by 12.5% and 20.6%, or 16.1% and 19.5% with a rough value for SiMe4.", "The rates, and the cross sections away from the peak, aren't checked.", "On 240 measured photoelectron bands up to 20 eV, of 50 small closed-shell molecules with no metal (matched in order), G₀W₀ is off by a mean of 0.24 eV (1.6%) and at most 1.0 eV, which passes the limit of 3% that was set beforehand. On 58 measured first bands of closed shells, many with heavy atoms, G₀W₀ is off by a mean of 0.15 eV (1.3%) and at most 0.5 eV, which passes the limit of 3% that was set beforehand. Radicals' aren't checked.", "On 16 measured polarisabilities (of hydrides, halides, three metallocenes and OsO4), ωB97M-V is off by a mean of 0.31 Å³ (3.6%), which passes the limit of 6% that was set beforehand, as do its trends. It had no case like this one, so this counts as unchecked."], "vertical_ionisation_energy_eV": {"ωB97M-V": 10.97, "PBE0-D3(BJ)": 10.9, "r²SCAN-D4": 10.8, "B2GP-PLYP-D3(BJ)": 10.98, "CCSD(T)": 10.99}, "Hartree–Fock_orbitals_[binding_eV,kinetic_eV,electrons]": [[11.5, 17.5, 4, "moved to the ionisation energy"], [14.5, 47.3, 4], [15.3, 24.6, 2], [17.4, 62.6, 2], [26.3, 11.8, 2], [36.2, 77.4, 2], [209.2, 296.5, 2], [559.5, 794.5, 2]], "BEB_cross_section_Å²": {"12 eV": 0.295, "15 eV": 1.19, "20 eV": 2.99, "30 eV": 5.31, "50 eV": 7.05, "70 eV": 7.33, "100 eV": 7.03, "200 eV": 5.48, "500 eV": 3.18, "1000 eV": 1.92}, "its_peak": {"eV": 69, "Å²": 7.33}, "BEB_rate_coefficient_for_Maxwellian_electrons_m³_per_s": {"kT = 2 eV": {"value": 1.8e-16, "with_the_methods'_highest_and_lowest_ionisation_energies": [1.8e-16, 2e-16]}, "kT = 3 eV": {"value": 1.6e-15, "with_the_methods'_highest_and_lowest_ionisation_energies": [1.5e-15, 1.7e-15]}, "kT = 5 eV": {"value": 1e-14, "with_the_methods'_highest_and_lowest_ionisation_energies": [1e-14, 1.1e-14]}, "kT = 10 eV": {"value": 5.4e-14, "with_the_methods'_highest_and_lowest_ionisation_energies": [5.3e-14, 5.5e-14]}}, "on_G₀W₀'s_levels": {"G₀W₀_levels_[binding_eV,kinetic_eV,electrons,make-up]": [[11.3, 21.3, 4, "84% I 5p"], [13.5, 44.8, 4, "61% O 2p, 26% B 2p"], [14.4, 46.3, 2, "50% O 2p, 31% I 5p"], [15.6, 42.6, 2, "34% O 2p, 31% I 5p"], [23.0, 11.9, 2, "76% I 5s"], [30.8, 78.9, 2, "70% O 2s"], [188.4, 296.0, 2, "99% B 1s", "DFT's"], [523.1, 793.8, 2, "100% O 1s", "DFT's"]], "BEB_cross_section_Å²": {"12 eV": 0.173, "15 eV": 1.09, "20 eV": 2.95, "30 eV": 5.39, "50 eV": 7.29, "70 eV": 7.63, "100 eV": 7.35, "200 eV": 5.76, "500 eV": 3.35, "1000 eV": 2.03}, "its_peak": {"eV": 70, "Å²": 7.63}, "BEB_rate_coefficient_for_Maxwellian_electrons_m³_per_s": {"kT = 2 eV": 1.5e-16, "kT = 3 eV": 1.4e-15, "kT = 5 eV": 1e-14, "kT = 10 eV": 5.4e-14}, "agreement": "Its first level, at 11.29 eV, is within 1% of ωB97M-V's vertical ionisation energy without its spin–orbit shift. Its peak is 4% above that on Hartree–Fock's levels, and its rate at kT = 3 eV is 9% below theirs."}, "in_ωB97M-V": {"dipole_moment_D": 3.37, "mean_polarisability_Å³": 7.07}, "atoms_in_ωB97X-D3(BJ)_Å": "B 0.000 0.000 0.000; O 1.106 -0.208 0.426; I -1.880 0.355 -0.724", "run_times": ["ωB97X-D3(BJ) relaxations of a neutral species, with its vibrations, and its single points in four functionals and with spin–orbit coupling, and its ions at that structure, its Hartree–Fock orbitals and its dipole in small fields, in PySCF (3 atoms): 76 s on 4 vCPUs (AMD EPYC).", "ωB97X-D3(BJ) single points of a neutral and its cation, with the neutral's Hartree–Fock orbitals and G0W0 levels, in PySCF (3 atoms): 17 s on 4 vCPUs (AMD EPYC)."]}